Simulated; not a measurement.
{"formula": "Li2ScNpSe4", "space_group": "P2/m", "property": "orbital make-up of the electronic states", "method": {"name": "r²SCAN, with Löwdin's projections of the states", "program": "our DFT code", "known_error": "In our tests on 61 crystals, our DFT code and VASP agreed within 0.05 eV on a centre and 1 point on a share nine times in ten, but another choice of orbitals often changes a share by 10 to 60% of itself, and typically moves a centre by 0.1 eV, or by 0.3 for an early metal's d and 0.7 for a metal's p."}, "notes": ["Our DFT code projects the states on free atoms' orbitals, made orthogonal by Löwdin's method, and our own script averages over energy, so counts and shares are approximate.", "A shell's centre is the mean energy of the middle 80% of its filled states, over all its element's atoms, and its marks are the means around their 10% and 90% points. Its count includes its share of the bonds, so a formally empty shell has one too.", "In reality the 5f states of Np are much changed by spin–orbit coupling and by correlation, which are left out, so their figures are only a rough guide.", "The shares of the highest filled and the lowest empty state are means over any states that are degenerate with them. Those within 0.3 eV can differ, since a flatter band nearby can outweigh that state.", "The rest of the states lies in shells that aren't named, such as most elements' outer s, or in no orbital, as between the atoms. Most metals' empty p shells aren't projected on, so their neighbours' counts and shares take in part of that weight.", "The d shells of Sc and Np are wide enough to take in part of the neighbours' states, so their weight in the filled states can be too high.", "These states are calculated without spin–orbit coupling, which would split Se 4p, and could mix or swap the make-up of the band edges.", "The remaining notes are on the crystal's structure and ground state.", "A partly filled 5f shell has several states in r²SCAN, and a calculation can end in one that is up to 0.1 eV per atom above the lowest, with another gap and another ranking of the magnetic orders.", "The ground state's moments on neptunium are the spins alone, without the orbital moments that spin–orbit coupling brings. The real moments on neptunium, and their order, may be quite different, or they may vanish.", "r²SCAN puts the filled 5f levels of neptunium too high and the empty ones too low, so the real gap may be much wider than r²SCAN's.", "With spin–orbit coupling a gap in r²SCAN is usually too narrow, so it needn't be nearer the real one than the gap without.", "r²SCAN can choose the wrong magnetic order, or give one to a crystal that really has none."], "caution": "The crystal's structure or ground state is in some doubt; see the notes after the results.", "values": {"filled_shells": {"Sc 3d": {"electrons_per_atom": 1.6, "centre_eV": null, "lower_mark_eV": null, "upper_mark_eV": -2.1}, "Np 6d": {"electrons_per_atom": 2.1, "centre_eV": null, "lower_mark_eV": null, "upper_mark_eV": -2.5}, "Np 5f": {"electrons_per_atom": 4.2, "centre_eV": -0.87, "lower_mark_eV": -2.4, "upper_mark_eV": -0.5}, "Se 4p": {"electrons_per_atom": 4.8, "centre_eV": -3.35, "lower_mark_eV": -4.7, "upper_mark_eV": -2.2}}, "shares_within_0.3_eV_of_the_valence_band_top_percent": {"Np 5f": 73, "Se 4p": 19, "Np 6d": 4, "Sc 3d": 3, "the rest": 1}, "shares_within_0.3_eV_of_the_conduction_band_bottom_percent": {"Sc 3d": 53, "Np 6d": 27, "Se 4p": 9, "Np 5f": 4, "the rest": 6}, "shares_of_the_highest_filled_state_percent": {"Np 5f": 73, "Se 4p": 26, "the rest": 1}, "shares_of_the_lowest_empty_state_percent": {"Sc 3d": 53, "Np 6d": 32, "Se 4p": 9, "the rest": 7}, "other_spins_edge_below_the_valence_band_top_eV": 1.63, "other_spins_edge_above_the_conduction_band_bottom_eV": 0.23, "top_and_bottom_have_opposite_spins": false}, "structure": {"cell": {"a": 6.868, "b": 4.02, "c": 6.979, "beta": 109.71}, "sites": [["Li", "1a", 0, 0, 0], ["Li", "1f", 0, 0.5, 0.5], ["Sc", "1e", 0.5, 0.5, 0], ["Np", "1g", 0.5, 0, 0.5], ["Se", "2m", 0.2553, 0, 0.7672], ["Se", "2n", 0.2466, 0.5, 0.231]], "relaxed_in": "r²SCAN", "starting_structure": "a calculated one from the Alexandria database"}, "ground_state": {"method": "r²SCAN", "program": "our DFT code", "energy_above_hull_meV_per_atom": 28, "magnetic_order": "ferromagnetic", "kind_of_order_is_decided_in_this_method": false}, "notes_on_the_results": {"notes": ["Part of Sc 3d lies far down, among the s bands, which pull its lower mark down to −8.6 eV, and can pull its centre too, which comes out at −3.48 eV, so neither is given as a value.", "Part of Np 6d lies far down, among the s bands, which pull its lower mark down to −13.4 eV, and can pull its centre too, which comes out at −4.88 eV, so neither is given as a value.", "Energies are from the valence-band top, and states are counted down to −12 eV, or −17 for Sc 3d, Np 6d and Se 4p. A shell may have gaps between its marks, so its centre is a mean and needn't be a level. Weight in a distant band can pull a mark far out, and the centre too.", "The remaining notes are on the crystal's structure and ground state.", "The magnetic order is undecided, since the lowest states are too close to rank with confidence.", "The gap depends on the order: in r²SCAN and on the same k-points, another state, with opposed spins and no net moment, has a gap that is 0.15 eV wider."]}, "run_times": {"this_property": ["Our DFT code, r²SCAN single point with density of states (8 atoms, 175 k-points, 1,134-point k-mesh for the density of states, spin-polarised): 55 s on 16 vCPUs (Intel Xeon)."]}}